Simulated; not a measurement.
{"formula": "Y7ScO12", "space_group": "C2/c", "property": "barrier to an ion's migration", "of": {"ion": "O", "charge": -2, "mechanism": "vacancy", "path": "the easiest"}, "method": {"name": "r²SCAN in a supercell, on paths from nudged elastic bands in the learned potential PET-MAD", "program": "The DFT code, with UPET 0.3.1 and ASE 3.30 for the paths", "known_error": "For doubly charged ions in crystals without moments we have compared only four barriers with measurements, which plain r²SCAN missed by 0.1 to 0.3 eV, three of them too low."}, "notes": ["The barrier is the least energy, above the lowest form of one isolated vacancy, at which the hops that were found join into an endless path. The energy to make the vacancy, its binding to other defects, and zero-point motion are left out.", "The supercell has 80 atoms and repeats every 10.5 Å, with the crystal's lattice held. The vacancy is made by removing O²⁻, against a uniform background charge, so no polaron goes with it.", "The potential's own figures come from structures that the learned potential PET-MAD relaxed and DFT didn't. The potential was trained on r²SCAN, and has no notion of charge.", "An element's sites are numbered in the order in which the structure lists them.", "The search follows a limited number of forms and hops, and can miss a lower path.", "Fixed settings of the search for hops, unless a run says otherwise: BFGS relaxes the defect's forms to 0.015 eV/Å or for 150 steps, whichever comes first. Each hop is first relaxed halfway along, in up to 5 of the roomiest ways past the atoms in between. Only hops that may bear on a barrier, and a few more, get a band, by one of those ways. Another way gets one only if its middle lies below that band's top, so a lower way can be missed. A band starts with 5 to 9 images between its ends, and has springs of 1 eV/Å² and the improved tangent. FIRE moves it to 0.3 eV/Å or for 25 steps, and then, with its top image climbing and looser limits for the others, to 0.04 eV/Å or for 80 steps. A band that passes a resting place is split there. A top image that hasn't settled is then moved on its own, by BFGS. A hop is given up if its ends relax to other places, if over 0.12 eV/Å is left on its top image, or if an atom jumps over 2.2 Å between images. In a larger cell BFGS relaxes each form and saddle to 0.01 eV/Å or for 110 steps, with a saddle kept from moving along its band. Any band still running 120 minutes into the search is stopped, and so is any relaxation at 180 minutes.", "Fixed settings of DFT's correction of a hop: it takes up to 10 quasi-Newton steps, which start from the potential's force constants and move no atom over 0.2 Å. They end once the next is predicted to change the energy by under 0.02 eV, or 0.06 after the last that is allowed, and that change is added. A saddle whose first forces reach 0.15 eV/Å (rms) is also tested by a step off it, if any step is left.", "The remaining notes are on the crystal's structure and ground state.", "The gap in r²SCAN is typically 20 to 30% too narrow, by our tests."], "caution": "Some of these results are doubtful; see the notes after them.", "values": {"barrier_eV": 1.01, "path_crosses_the_crystal": "along [101]", "hops_calculated_in_DFT": [{"between": "O3 and O5", "length_Å": 2.99, "saddle_above_the_lowest_form_eV": 0.8}, {"between": "O3 and O2", "length_Å": 2.92, "saddle_above_the_lowest_form_eV": 0.8}, {"between": "O3 and O1", "length_Å": 2.82, "saddle_above_the_lowest_form_eV": 0.99}, {"between": "O1 and O1", "length_Å": 3.11, "direction": "in the ac plane", "saddle_above_the_lowest_form_eV": 1.0}, {"between": "O5 and O6", "length_Å": 3.09, "saddle_above_the_lowest_form_eV": 1.01}, {"between": "O5 and O2", "length_Å": 2.96, "saddle_above_the_lowest_form_eV": 1.01}, {"between": "O3 and O5", "length_Å": 2.82, "saddle_above_the_lowest_form_eV": 1.06}, {"between": "O1 and O6", "length_Å": 2.92, "saddle_above_the_lowest_form_eV": 1.06}, {"between": "O1 and O5", "length_Å": 2.81, "saddle_above_the_lowest_form_eV": 1.1}, {"between": "O2 and O2", "length_Å": 3.07, "direction": "along a", "saddle_above_the_lowest_form_eV": 1.19}], "energy_above_the_lowest_form_eV": {"O3": 0.0, "O1": 0.11, "O5": 0.15, "O6": 0.38, "O2": 0.42, "O4": 0.51}, "neighbours_of_the_moving_ion": {"at_the_limiting_saddle": "2 Y at 2.12 Å and 2 O at 2.77 to 2.83 Å", "nearest_other_atom_there": "Y at 2.88 Å", "nearest_Y_there_had_they_not_moved": "1.92 to 1.98 Å", "nearest_Y_when_it_is_on_its_lattice_site": "4 at 2.25 to 2.30 Å"}, "by_the_learned_potential_alone": {"barrier_without_size_correction_eV": 1.13, "energies_along_the_limiting_hop_without_size_correction_eV": [0.13, 0.49, 0.93, 1.13, 0.8, 0.49, 0.35], "limiting_hop_bows_by_Å": 0.8}}, "structure": {"cell": {"a": 14.833, "b": 10.518, "c": 10.51, "beta": 134.84}, "sites": [["Y", "4a", 0, 0, 0], ["Y", "4e", 0, 0.2203, 0.25], ["Y", "4e", 0, 0.7117, 0.25], ["Y", "8f", 0.216, 0.2514, 0.7176], ["Y", "8f", 0.2461, 0.4981, 0.5302], ["Sc", "4b", 0, 0.5, 0], ["O", "8f", 0.0903, 0.3738, 0.4571], ["O", "8f", 0.1003, 0.1314, 0.7436], ["O", "8f", 0.1262, 0.364, 0.0338], ["O", "8f", 0.1314, 0.1403, 0.2296], ["O", "8f", 0.1356, 0.41, 0.7628], ["O", "8f", 0.1408, 0.1008, 0.5104]], "relaxed_in": "r²SCAN", "starting_structure": "an ordered model of a disordered alloy, made by putting other elements into a structure from the Materials Project or the Crystallography Open Database and relaxing it with the learned potential PET-OMat"}, "ground_state": {"method": "r²SCAN", "program": "dft", "energy_above_hull_meV_per_atom": 14, "magnetic_order": "none"}, "notes_on_the_results": {"notes": ["As the potential relaxes it in this supercell, without DFT, the vacancy is lowest at O3. It is 0.12 eV higher at O1, 0.13 eV higher at O5, 0.33 eV higher at O6 and 0.34 eV higher at O2.", "For 1 of the other saddles, DFT's energy is that of a structure which the potential relaxed and DFT didn't, since DFT's forces on it were already small.", "The barrier isn't corrected for the strain between the defect and its periodic copies, which is often worth 0.1 eV. The potential's correction, from a cell of 320 atoms (18.2 Å), wasn't applied, since its energies shift there against each other by up to 0.26 eV, which for an anion's vacancy may come from a change of its charge in the potential, and not from strain. By a sum over point charges, the charge's interaction with its copies makes the barrier too high by about 0.4 eV divided by the static permittivity, which wasn't calculated.", "On the potential's vacancy and saddle, r²SCAN found forces of 0.08 eV/Å (rms). Relaxing them in r²SCAN moved atoms by up to 0.04 Å. That took 1 step for the vacancy and 1 step for the saddle.", "Of 41 candidate hops, the potential has a finished band for 22. With no correction for the cell's size, it has the limiting hop's top at 1.13 eV. The lowest hops that this calculation left to the potential are one from O3 to O4, of 3.09 Å, with its top at 1.10 eV; one from O1 to O5, of 3.29 Å along ⟨111⟩, at 1.36 eV; one from O6 to O4, of 2.88 Å, at 1.41 eV. Those with no finished band include one from O6 to O4, of 2.91 Å, whose roughly relaxed middle lies at 1.76 eV.", "By the potential alone, on structures that it relaxed and with its size corrections, joining hops into one network in the (1 0 −1) plane takes 0.06 eV more than its own easiest path.", "Joining hops into one network in all three directions takes 1.10 eV, by a calculation that rests partly on structures which only the potential relaxed.", "In the supercell the potential has 1.13 eV for the saddle that limits its own easiest path, and on the same structures, with no atom moved, a second potential, PET-OMat, has 1.11 eV."]}, "run_times": {"this_property": ["The learned potential PET-MAD, relaxations and nudged elastic bands for a vacancy's hops, then single points of the smaller cell in PET-OMat (79 atoms, at least 22 paths, minima and saddles relaxed again with 319 atoms): 16 min on 16 vCPUs (AMD EPYC).", "The learned potential PET-MAD, finite-difference Hessian to precondition DFT's steps, 16 runs (79 atoms): 75 to 96 s each on 4 vCPUs (AMD EPYC), summing to 23 min.", "r²SCAN single point, 35 runs (79 atoms, 1 k-point, charged cell): 21 to 34 s each on 4 vCPUs (AMD EPYC), summing to 15 min.", "Together these used 6.9 vCPU-hours."]}}